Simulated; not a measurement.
{"formula": "C8H24Cl4N2Pd", "space_group": "P4_2/mnm", "property": "Bader charges", "method": {"name": "r²SCAN+rVV10, with Bader's analysis of the density", "program": "our DFT code", "known_error": "In our tests on over 100 crystals, our DFT code's and VASP's mean charges of an element differed by 0.01 e in the median, and by about 0.3 e at most, in perchlorates, where our DFT code's match a calculation with all the electrons."}, "notes": ["A Bader charge is not an oxidation state: in a salt it's usually smaller, and in an alloy it also counts how the atoms share the space.", "Our own script averages the atoms' charges, and gives any maximum of the density on a bond between two like atoms of a non-metal or metalloid to those atoms.", "The remaining notes are on the crystal's structure and ground state.", "In a crystal of molecules, the gap in r²SCAN+rVV10 was typically 35 to 45% narrower than by G₀W₀ in our tests."], "values": {"mean_charges_e": {"N": -1.06, "H": 0.08, "Pd": 0.63, "C": 0.23, "Cl": -0.58}, "mean_basin_volumes_Å3": {"N": 7.3, "H": 5.9, "Pd": 21.4, "C": 9.3, "Cl": 31.1}}, "structure": {"cell": {"a": 8.684, "c": 10.849}, "sites": [["N", "4d", 0, 0.5, 0.25], ["H", "16k", 0.0167, 0.67, 0.387], ["H", "16k", 0.0664, 0.6635, 0.1171], ["H", "16k", 0.119, 0.2914, 0.268], ["Pd", "2a", 0, 0, 0], ["C", "16k", 0.0727, 0.3794, 0.3288], ["Cl", "4e", 0, 0, 0.2128], ["Cl", "4f", 0.1896, 0.1896, 0]], "relaxed_in": "r²SCAN+rVV10", "starting_structure": "a measured one from the Crystallography Open Database"}, "ground_state": {"method": "r²SCAN+rVV10", "program": "our DFT code", "energy_above_hull_meV_per_atom": 102, "magnetic_order": "none"}, "notes_on_the_results": {"notes": ["The basins leave out 8% of the cell, where the density is under 0.001 electrons per bohr³.", "The remaining notes are on the crystal's structure and ground state.", "Its volume ends 8% smaller than in the measured structure from which it began. The calculation leaves out thermal and zero-point expansion."]}, "run_times": {"this_property": ["Our DFT code, r²SCAN+rVV10 single point with Bader charges (78 atoms, 54 k-points): 33 s on 16 vCPUs (Intel Xeon)."]}}